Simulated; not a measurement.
{"formula": "NaAg3O2", "space_group": "Ibam", "property": "surface energy and band edges", "of": {"face": "(0 1 1)", "terminations": ["Na, with O at 0.72 Å beneath it as cut", "O, with 3 Ag at 0.57 Å beneath it as cut"]}, "method": {"name": "r²SCAN on a slab", "program": "dft"}, "notes": ["The slab's two sides differ, so its energy and stress are their means, and any pair of numbers is in the order of the terminations.", "The slab is bare and stoichiometric. A learned potential (PET-OMat) chose its cut.", "The remaining notes are on the crystal's structure and ground state.", "r²SCAN puts Cu's and Ag's filled d levels too high, so such a compound's gap is typically 0.8 to 1.5 eV too narrow, and can close."], "caution": "Some of these results are doubtful; see the notes after them.", "values": {"mean_surface_energy_J_per_m2": null, "ionisation_energy_eV": null, "electron_affinity_eV": null}, "structure": {"cell": {"a": 6.115, "b": 10.451, "c": 5.953}, "sites": [["Na", "4a", 0, 0, 0.25], ["Ag", "4d", 0.5, 0, 0], ["Ag", "8e", 0.25, 0.25, 0.25], ["O", "8j", 0.2107, 0.1103, 0]], "relaxed_in": "r²SCAN", "starting_structure": "a measured one from the Crystallography Open Database", "slab": {"atoms": 48, "thickness_A": 20.7, "surface_cell": {"a": 6.12, "b": 6.75, "gamma": 116.9}}}, "ground_state": {"method": "r²SCAN", "program": "dft", "energy_above_hull_meV_per_atom": 0, "magnetic_order": "none"}, "notes_on_the_results": {"notes": ["As cut, the slab has an electric field inside, from a polar cut or from charge that passes between its sides, and it wasn't relaxed. Another termination of this face needn't have one. Such a field tilts a slab's levels, and makes its energy depend on its thickness. So its figures are unreliable, and none is given as a value.", "The cut breaks 5.4 Ag–O (2.10 Å) and 5.4 Na–O (2.28 Å) bonds per nm², besides 8.2 Ag–Ag (2.98 Å) contacts, for the two new faces together."], "on_the_method": {"known_error": "None applies, since it gives no value."}}, "run_times": {"this_property": ["The learned potential PET-OMat, first guess at the structure, which DFT may not use (12 atoms): 9 s on 4 vCPUs (Intel Xeon).", "The learned potential PET-OMat, screening and relaxations of candidate slabs, 3 runs (at most 128 atoms): from 82 s (1 face) to 5.2 min (12 faces) on 16 vCPUs, summing to 8.7 min.", "r²SCAN single point, 15 runs: from 9 s (24 atoms, 105 k-points) to 3.5 min (72 atoms, 15 k-points, cell with vacuum) on 16 vCPUs, summing to 19 min.", "r²SCAN single point, 7 runs: from 22 s (12 atoms, 175 k-points) to 57 s (24 atoms, 25 k-points, cell with vacuum) on 4 vCPUs (Intel Xeon), summing to 4.3 min.", "r²SCAN relaxation in a fixed cell (24 atoms, 16 k-points, cell with vacuum, 5 steps): 37 s on 4 vCPUs (AMD EPYC 9R45).", "r²SCAN relaxation in a fixed cell, 7 runs (cell with vacuum): from 10 s (24 atoms, 16 k-points, 4 steps) to 5.4 min (72 atoms, 12 k-points, 9 steps) on 16 vCPUs, summing to 16 min.", "r²SCAN single point with band energies, 4 runs (cell with vacuum): from 42 s (36 atoms, 25 k-points, bands at 26 k-points) to 8.2 min (96 atoms, 15 k-points, bands at 17 k-points) on 16 vCPUs, summing to 16 min.", "r²SCAN single point with band energies, 2 runs (12 atoms, bands at 1 k-point): 5 s (5×5×5 k-mesh) and 11 s (75 k-points) on 4 vCPUs.", "HSE06 single point with band energies (12 atoms, 75 k-points, bands at 1 k-point): 40 s on 16 vCPUs (Intel Xeon).", "HSE06 single point, 4 runs (cell with vacuum): from 63 s (24 atoms, 9 k-points) to 12 min (72 atoms, 6 k-points) on 16 vCPUs (Intel Xeon), summing to 25 min.", "Together these used 23 vCPU-hours.", "These runs were for 5 cuts of its faces together."]}}